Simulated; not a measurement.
{"formula": "Na4Pa3NbN8", "space_group": "R-3m", "property": "Bader charges", "method": {"name": "r²SCAN, with Bader's analysis of the density", "program": "our DFT code", "known_error": "In our tests on over 100 crystals, our DFT code's and VASP's mean charges of an element differed by 0.01 e in the median, and by about 0.3 e at most, in perchlorates, where our DFT code's match a calculation with all the electrons."}, "notes": ["A Bader charge is not an oxidation state: in a salt it's usually smaller, and in an alloy it also counts how the atoms share the space.", "Our own script averages the atoms' charges, and gives any maximum of the density on a bond between two like atoms of a non-metal or metalloid to those atoms.", "The values leave out spin–orbit coupling.", "The remaining notes are on the crystal's structure and ground state.", "Few compounds of Pa have been made, so a missing competing phase is likelier than usual.", "The gap in r²SCAN is typically 20 to 30% too narrow, by our tests.", "With spin–orbit coupling a gap in r²SCAN is usually too narrow, so it needn't be nearer the real one than the gap without."], "values": {"mean_charges_e": {"Na": 0.84, "Pa": 2.5, "Nb": 2.39, "N": -1.66}, "mean_basin_volumes_Å3": {"Na": 8.9, "Pa": 16.9, "Nb": 11.1, "N": 17.0}}, "structure": {"cell": {"a": 6.916, "c": 16.926}, "sites": [["Na", "3a", 0, 0, 0], ["Na", "9e", 0.5, 0, 0], ["Pa", "9d", 0.5, 0, 0.5], ["Nb", "3b", 0, 0, 0.5], ["N", "6c", 0, 0, 0.23], ["N", "18h", 0.1588, 0.8412, 0.5623]], "relaxed_in": "r²SCAN", "starting_structure": "a calculated one from the Alexandria database"}, "ground_state": {"method": "r²SCAN", "program": "our DFT code", "energy_above_hull_meV_per_atom": 41, "magnetic_order": "none"}, "run_times": {"this_property": ["Our DFT code, r²SCAN single point with Bader charges (16 atoms, 6×6×6 k-mesh): 34 s on 4 vCPUs (AMD EPYC)."]}}